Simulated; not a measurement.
{"formula": "C24H24N2O2", "space_group": "P-1", "property": "relaxed structure and formation energy", "method": {"name": "r²SCAN+rVV10", "program": "dft", "known_error": "On molecular and organic crystals with hydrogen in our tests, none with a Hubbard U, it put 14 formation energies 0.1 eV per atom below their measured enthalpies, and made volumes 5% too small, on average. Its competing phases and elements may have used any of our builds. Put on one zero, their energies agreed within 0.13 meV per atom in nine of ten, but about one magnetic run in fifty ended in another state."}, "notes": ["The hull is built from a list of measured and predicted phases of these elements, in the same method. Most of those were relaxed by a learned potential and then loosely by DFT, which in a few left the potential's cell as it was.", "The formation energy leaves out zero-point energy, which matters with so much hydrogen, and in our tests those of compounds rich in N–H bonds lay 0.06 to 0.19 eV per atom below their measured enthalpies.", "The cohesive energy is relative to free atoms, and not to free molecules.", "An organic compound can lie far above the hull and still keep, since its bonds change only over high barriers.", "The groups are judged by their atoms' distances, and leave out bonds to metals.", "A label such as C1 counts that element's sites, in the structure's order.", "The formation energy is relative to graphite, H₂ molecules, O₂ molecules and N₂ molecules.", "Our list of phases has no other structure of this formula, so none was compared.", "In a crystal of molecules, the gap in r²SCAN+rVV10 was typically 35 to 45% narrower than by G₀W₀ in our tests."], "values": {"formation_energy_eV_per_atom": -0.13, "energy_above_hull_meV_per_atom": 139, "cohesive_energy_eV_per_atom": 5.06, "band_gap_eV": 3.5, "gap_is_direct": false, "least_direct_gap_eV": 3.59, "density_g_per_cm3": 1.34, "volume_Å3_per_atom": 8.85, "magnetic_order": "none", "covalent_groups_of_non_metals_per_formula_unit": {"C24H24N2O2": 1}, "dimensions_of_bonding": 0, "is_polar": false, "nearest_neighbours_Å": {"H–N": 1.02, "C–H": 1.08, "C–O": 1.24, "C–C": 1.39}, "neighbours": {"C1 and C9": "3 C at 1.39 to 1.50 Å", "C2": "1 O at 1.24 Å, 1 N at 1.35 Å and 1 C at 1.49 Å", "C3, C5, C6, C7, C8, C11 and C12": "1 H at 1.08 to 1.09 Å and 2 C at 1.39 to 1.40 Å (C–C–C 120 to 121°)", "C4": "2 H at 1.09 and 1.10 Å (107° apart), 1 N at 1.45 Å and 1 C at 1.53 Å (N–C–C 112°)", "C10": "2 H at 1.09 and 1.10 Å (108° apart) and 2 C at 1.50 and 1.53 Å (C–C–C 110°)", "H1, H2, H3, H4, H5, H7, H8, H9, H10, H11 and H12": "1 C at 1.08 to 1.10 Å", "H6": "1 N at 1.02 Å, facing 1 O at 1.99 Å (N–H···O 153°)", "O": "1 C at 1.24 Å", "N": "1 H at 1.02 Å and 2 C at 1.35 and 1.45 Å (C–N–C 123°)"}, "lowest_mixture_of_other_formulas": [{"formula": "C", "share_of_atoms": 0.394}, {"formula": "CH4", "space_group": "I-43m", "share_of_atoms": 0.337, "formation_energy_eV_per_atom": -0.258, "structure_is_from": "the Materials Project"}, {"formula": "NH3·H2O", "space_group": "Pbca", "share_of_atoms": 0.269, "formation_energy_eV_per_atom": -0.675}], "energy_above_that_mixture_meV_per_atom": 139}, "structure": {"cell": {"a": 5.167, "b": 9.64, "c": 9.692, "alpha": 98.15, "beta": 98.23, "gamma": 101.78}, "sites": [["C", "2i", 0.0312, 0.0777, 0.3901], ["C", "2i", 0.0783, 0.1575, 0.2715], ["C", "2i", 0.1192, 0.6495, 0.3571], ["C", "2i", 0.1225, 0.7217, 0.9087], ["C", "2i", 0.1411, 0.7324, 0.2513], ["C", "2i", 0.2176, 0.0105, 0.6067], ["C", "2i", 0.2481, 0.0876, 0.4976], ["C", "2i", 0.271, 0.5468, 0.3691], ["C", "2i", 0.3163, 0.7151, 0.1566], ["C", "2i", 0.3311, 0.8013, 0.0393], ["C", "2i", 0.4456, 0.5281, 0.2749], ["C", "2i", 0.4678, 0.6117, 0.1697], ["H", "2i", -0.0172, 0.6659, 0.4297], ["H", "2i", 0.0212, 0.8119, 0.2425], ["H", "2i", 0.0801, 0.2916, 0.0676], ["H", "2i", 0.155, 0.6137, 0.8774], ["H", "2i", 0.2545, 0.4818, 0.4513], ["H", "2i", 0.3096, 0.8166, 0.7542], ["H", "2i", 0.2917, 0.9074, 0.0724], ["H", "2i", 0.388, 0.0211, 0.6901], ["H", "2i", 0.4402, 0.1572, 0.4958], ["H", "2i", 0.3935, 0.4022, 0.9025], ["H", "2i", 0.4373, 0.5526, 0.7167], ["H", "2i", 0.4692, 0.182, 0.9897], ["O", "2i", 0.301, 0.1797, 0.2345], ["N", "2i", 0.1327, 0.7979, 0.7904]], "relaxed_in": "r²SCAN+rVV10", "before_relaxation": {"source": "a measured one from the Crystallography Open Database", "space_group": "P-1", "cell": {"a": 5.185, "b": 9.719, "c": 10.041, "alpha": 95.31, "beta": 98.54, "gamma": 101.66}, "sites": [["C", "2i", 0.0301, 0.0738, 0.3882], ["C", "2i", 0.0758, 0.1516, 0.2682], ["C", "2i", 0.1226, 0.6534, 0.3508], ["C", "2i", 0.1235, 0.7275, 0.9122], ["C", "2i", 0.1454, 0.7359, 0.2455], ["C", "2i", 0.2147, 0.015, 0.6055], ["C", "2i", 0.2444, 0.0882, 0.4943], ["C", "2i", 0.2663, 0.5484, 0.3644], ["C", "2i", 0.3129, 0.7152, 0.1528], ["C", "2i", 0.329, 0.802, 0.0354], ["C", "2i", 0.4343, 0.527, 0.2732], ["C", "2i", 0.4578, 0.6098, 0.1679], ["H", "2i", 0.0082, 0.6691, 0.4135], ["H", "2i", 0.0454, 0.8074, 0.2368], ["H", "2i", 0.0577, 0.2841, 0.0641], ["H", "2i", 0.1548, 0.6319, 0.8879], ["H", "2i", 0.2497, 0.4914, 0.436], ["H", "2i", 0.283, 0.8201, 0.7636], ["H", "2i", 0.2953, 0.8966, 0.0622], ["H", "2i", 0.3614, 0.0254, 0.6775], ["H", "2i", 0.4114, 0.1484, 0.4904], ["H", "2i", 0.4264, 0.4056, 0.8942], ["H", "2i", 0.466, 0.5445, 0.7176], ["H", "2i", 0.4894, 0.1846, 0.988], ["O", "2i", 0.2979, 0.1738, 0.2327], ["N", "2i", 0.1355, 0.8054, 0.7954]]}}, "measured": ["Measured at 133 K: a = 5.185 Å, b = 9.719 Å, c = 10.041 Å, α = 95.31°, β = 98.54° and γ = 101.66° (Ossowski et al., Acta Crystallographica C, 2006; COD 2015449). The relaxed volume is 5.3% smaller. In the measured cell, the relaxed fractional coordinates put every atom but H within 0.09 Å of its measured place, and every H within 0.23 Å. A measured place of H is often rough, above all where it was found with X-rays, which hardly see H and put it too near the atom that it is bonded to."], "notes_on_the_results": {"notes": ["DFT reaches this structure both by itself and after a learned potential has taken the relaxation's first steps. No distortion of lower symmetry was looked for, except any that an order of spins or orbitals brings, so the crystal may be unstable against one.", "Its volume ends 5% smaller than in the measured structure from which it began. The calculation leaves out thermal and zero-point expansion.", "The strongest bonds, judged by their lengths, form separate C₂₄H₂₄O₂N₂ groups, and the shortest contact between those is H–O at 1.99 Å. Between atoms other than H it is O–N at 2.94 Å.", "No moments survive from a start with parallel spins.", "The band gap is indirect, from the zone-boundary point k = (0, 0, 0.5) to the zone-boundary point k = (0.5, 0, −0.5). The least direct gap lies at a point near k = (−0.53, 0.2, 0.11). Here k is in the reciprocal axes of the conventional cell."]}, "run_times": {"relaxation_and_ground_state": ["The learned potential PET-MAD, first guess at the structure, which DFT may not use (52 atoms): 40 s on 4 vCPUs (AMD EPYC).", "r²SCAN+rVV10 single point, 2 runs (52 atoms, 20 k-points, spin-polarised): 10 s each on 16 vCPUs (AMD EPYC).", "r²SCAN+rVV10 relaxation, 4 runs (52 atoms): from 10 s (20 k-points, 2 steps) to 47 s (20 k-points, 17 steps) on 16 vCPUs (AMD EPYC), summing to 91 s.", "r²SCAN+rVV10 single point with band energies, 4 runs (52 atoms, 20 k-points): from 8 s to 26 s (both of those: bands at 15 k-points) on 16 vCPUs, summing to 58 s.", "Together these used 48 vCPU-minutes."]}}